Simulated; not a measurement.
{"formula": "Bi3Ru3O11", "space_group": "Pn-3", "property": "magnetic ordering temperature, exchange couplings and magnons", "method": {"name": "r²SCAN linear response, with a classical Monte Carlo", "program": "The DFT code and UppASD 6.0.2"}, "notes": ["These values belong to the calculated collinear order, which may well not be the real one, and another order would have others.", "The spins are turned slightly, with all the electrons free to relax, and the energy is mapped on E = −Σ J e·e over pairs of unit vectors, so a positive J favours parallel spins.", "The model leaves out anisotropy, which can hold a collinear order against a small gain.", "The Curie–Weiss temperature is much rougher than an ordering temperature, and can have the wrong sign where couplings compete.", "A coupling's neighbours are the number of such pairs that an atom of its first site has, on average.", "An element's sites are numbered as they come in the structure.", "The values leave out spin–orbit coupling.", "The remaining notes are on the crystal's structure and ground state.", "Without a U, r²SCAN can turn an insulating oxide or halide with moments into a metal.", "The magnetic orders were compared without spin–orbit coupling, which is strong on Ru, and can change which is lowest.", "r²SCAN can give a metal moments that are too large, or that the real one lacks, and can choose the wrong order."], "caution": "Some of these results are doubtful; see the notes after them.", "structure": {"origin_choice": 2, "cell": {"a": 9.312}, "sites": [["Bi", "4b", 0, 0, 0], ["Bi", "8e", 0.3837, 0.3837, 0.3837], ["Ru", "12g", 0.113, 0.75, 0.25], ["O", "8e", 0.1475, 0.1475, 0.1475], ["O", "12f", 0.59, 0.25, 0.25], ["O", "24h", 0.0364, 0.1002, 0.7561]], "relaxed_in": "r²SCAN", "starting_structure": "a measured one from the Crystallography Open Database"}, "values": {"curie_temperature_K": null, "mean_field_temperature_K": null, "curie_weiss_temperature_K": -304, "model_keeps_the_order": false, "magnon_bandwidth_meV": null, "mean_spins_with_what_they_induce_μB": {"Ru": 0.93}, "chief_couplings": [{"pair": "Ru–Ru", "distance_Å": 2.55, "neighbours": 1, "spins": "opposed", "J_meV": -35.9}, {"pair": "Ru–Ru", "distance_Å": 3.61, "neighbours": 1, "spins": "opposed", "J_meV": -13.2}, {"pair": "Ru–Ru", "distance_Å": 3.61, "neighbours": 2, "spins": "half opposed", "J_meV": -9.3}, {"pair": "Ru–Ru", "distance_Å": 3.61, "neighbours": 1, "spins": "parallel", "J_meV": 0.8}, {"pair": "Ru–Ru", "distance_Å": 5.89, "neighbours": 8, "spins": "half opposed", "J_meV": {"from": -5.4, "to": 0.5}}, {"pair": "Ru–Ru", "distance_Å": 6.07, "neighbours": 1, "spins": "opposed", "J_meV": -2.2}, {"pair": "Ru–Ru", "distance_Å": 6.07, "neighbours": 2, "spins": "half opposed", "J_meV": -1.3}, {"pair": "Ru–Ru", "distance_Å": 6.07, "neighbours": 1, "spins": "parallel", "J_meV": -0.4}, {"pair": "Ru–Ru", "distance_Å": 6.76, "neighbours": 1, "spins": "opposed", "J_meV": 2.0}, {"pair": "Ru–Ru", "distance_Å": 6.91, "neighbours": 4, "spins": "parallel", "J_meV": {"from": -1.1, "to": 2.9}}, {"pair": "Ru–Ru", "distance_Å": 7.65, "neighbours": 8, "spins": "half opposed", "J_meV": {"from": -0.8, "to": 0.4}}]}, "ground_state": {"method": "r²SCAN", "program": "dft", "energy_above_hull_meV_per_atom": 0, "magnetic_order": "ferrimagnetic", "kind_of_order_is_decided_in_this_method": false}, "notes_on_the_results": {"notes": ["An oxide or a halide without a gap is often a false metal, whose couplings can be far from the real crystal's.", "In this calculation it is a metal. The moment on O3 (0.10 μB) counts as induced, and not as a spin. Induced moments are by Hirshfeld's partitioning.", "All of one atom's couplings add up to: Ru +53.3 meV. In such a sum each counts as positive where it favours this order. The model fades them out between 12 and 24 Å, and each sum is of the faded ones, though the chief couplings are given whole. Pairs that the crystal's symmetry relates have different couplings in this order, which no Heisenberg model on a rigid lattice would give. One cause may be that the order strains the cell, so that the pairs' lengths differ from those listed by up to 0.03 Å. The couplings are therefore averaged for all but the magnons, and then add up to: Ru +37.5 meV. In the model, parallel spins lie 61 meV per spin above this order, with the structure held.", "Cooled in UppASD, the model ends in a spiral or canted state, 3.2 meV per spin below this order. That gain is 14.5% of the cooled state's energy. In that state the Ru–Ru pairs at 3.61 Å that are parallel in this order have a mean cosine of −0.16, and the Ru–Ru pairs at 3.61 Å that are opposed in this order have a mean cosine of −0.16.", "In a classical Monte Carlo (UppASD) the cooled state orders at 33 K, against 170 K in mean field. Since that state isn't the collinear order that was calculated, neither of its temperatures is given as a value. Couplings from small turns may not hold so far from the calculated order, so they suggest only that turning some spins would lower it. Moments this small change their size as they turn, which the model leaves out, so the temperatures may be wrong by a factor of two or more. In a ferrimagnet the Curie–Weiss temperature describes only the susceptibility far above the transition, and says little about the transition itself.", "The response is on a k-mesh of 108 points, with a smearing of 0.1 eV.", "A metal's distant couplings converge slowly. In our test on 142 metals of up to 16 atoms, by the force theorem, a k-mesh 1.5 times as fine, with the couplings faded out by 36 Å, changed the mean-field temperature by a median 1%. It changed those stiffnesses and magnon speeds that we would give as values by a median 3%, and one in ten by over 14%, and it reversed the order's stability against small turns in 9 of the metals.", "The remaining notes are on the crystal's structure and ground state.", "One compound that might be among its lowest competing phases, Bi₁₅Ru₁₆O₅₅ (from the Materials Project, space group Cm, with 172 atoms in its primitive cell), went uncalculated, so the energy above the hull may be too low.", "The magnetic order is undecided, since the lowest states are too close to rank with confidence.", "In its magnetic order, a distortion shifts atoms by up to 0.03 Å, which is averaged out in the structure that is given."]}, "run_times": {"this_property": ["r²SCAN single point (68 atoms, 3×3×3 k-mesh, spin-polarised, light settings): 21 s on 16 vCPUs (AMD EPYC).", "r²SCAN single point with exchange couplings (68 atoms, 108 k-points, spin-polarised): 15 min on 60 vCPUs (Intel Xeon).", "UppASD, classical Heisenberg Monte Carlo temperature scan with the model's ground state and spin waves (12 spins and 5,142 couplings per cell, supercells of some thousands of spins): 12 min on 2 vCPUs (AMD EPYC).", "Together these used 15 vCPU-hours."]}}